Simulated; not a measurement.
{"formula": "Sr2Pd3Bi", "space_group": "R-3m", "property": "relaxed structure and formation energy", "method": {"name": "r²SCAN", "program": "dft", "known_error": "On alloys and other crystals with few anions or none in our tests, it missed measured formation enthalpies by 0.05 eV per atom and volumes by 1.5% on average. Its competing phases and elements may have used any of our builds. Put on one zero, their energies agreed within 0.13 meV per atom in nine of ten, but about one magnetic run in fifty ended in another state."}, "notes": ["A learned potential took the relaxation's first steps, and DFT finished it. No distortion of lower symmetry was looked for, except any that an order of spins or orbitals brings, so the crystal may be unstable against one.", "The values with spin–orbit coupling rest on a further run, with no atom moved. All the others leave it out. In our tests on four compounds of Pb, formation energies lay 0.12 eV per atom below measured enthalpies on average without the coupling, and 0.03 below with it.", "The hull is built from a list of measured and predicted phases of these elements, in the same method. Most of those were relaxed by a learned potential and then loosely by DFT, which in a few left the potential's cell as it was.", "In our tests the cohesive energies of 22 transition metals missed by 0.4 eV per atom on average, and a compound carries its elements' errors in proportion.", "Without spin–orbit coupling, which lowers free atoms of Tl, Pb, Bi and Po, the cohesive energy is too high.", "The states at the Fermi level are averaged over about 0.1 eV.", "The formation energy is relative to fcc Sr (ferromagnetic in r²SCAN, unlike the real metal; the moments lower that metal by about 8 meV per Sr atom), fcc Pd (ferromagnetic in r²SCAN, unlike the real metal; the moments lower that metal by about 10 meV per Pd atom) and rhombohedral Bi.", "Our list of phases has no other structure of this formula, so none was compared."], "values": {"formation_energy_eV_per_atom": -0.648, "energy_above_hull_meV_per_atom": 96, "cohesive_energy_eV_per_atom": 3.68, "band_gap_eV": 0.0, "states_at_fermi_level_per_eV_per_atom": 0.35, "unenhanced_sommerfeld_coefficient_mJ_per_K2_per_mol_of_atoms": 0.82, "density_g_per_cm3": 8.52, "volume_Å3_per_atom": 22.86, "magnetic_order": "none", "formation_energy_with_spin_orbit_eV_per_atom": -0.624, "band_gap_with_spin_orbit_eV": 0.0, "states_at_fermi_level_with_spin_orbit_per_eV_per_atom": 0.38, "dimensions_of_bonding": 3, "is_polar": false, "nearest_neighbours_Å": {"Pd–Bi": 2.87, "Sr–Pd": 3.38}, "neighbours": {"Sr": "9 Pd (6 at 3.38 and 3 at 3.39 Å), 4 Sr (1 at 3.40 and 3 at 3.59 Å) and 3 Bi at 3.43 Å", "Pd": "2 Bi at 2.87 Å, 4 Pd at 2.92 Å and 6 Sr (4 at 3.38 and 2 at 3.39 Å)", "Bi": "6 Pd at 2.87 Å and 6 Sr at 3.43 Å [icosahedron]"}, "lowest_mixture_of_other_formulas": [{"formula": "SrPd2", "space_group": "Fd-3m", "share_of_atoms": 0.5, "formation_energy_eV_per_atom": -0.661, "structure_is_from": "the Materials Project"}, {"formula": "SrPdBi", "space_group": "Pnma", "share_of_atoms": 0.5, "formation_energy_eV_per_atom": -0.827, "structure_is_by_analogy": true}], "energy_above_that_mixture_meV_per_atom": 96}, "structure": {"cell": {"a": 5.839, "c": 13.936}, "sites": [["Sr", "6c", 0, 0, 0.378], ["Pd", "9d", 0.5, 0, 0.5], ["Bi", "3a", 0, 0, 0]], "relaxed_in": "r²SCAN", "before_relaxation": {"source": "a calculated one from the Alexandria database", "space_group": "R-3m", "cell": {"a": 5.928, "c": 13.899}, "sites": [["Sr", "6c", 0, 0, 0.3767], ["Pd", "9d", 0.5, 0, 0.5], ["Bi", "3a", 0, 0, 0]]}}, "notes_on_the_results": {"notes": ["No lower state came from starting with parallel spins."]}, "run_times": {"relaxation_and_ground_state": ["The learned potential PET-MAD, first guess at the structure, which DFT may not use (6 atoms): 15 s on 4 vCPUs (AMD EPYC).", "r²SCAN single point, 5 runs (6 atoms): from 5 s (6×6×6 k-mesh, light settings) to 21 s (9×9×9 k-mesh) on 4 vCPUs (AMD EPYC), summing to 45 s.", "r²SCAN relaxation (6 atoms, 7×7×7 k-mesh, 6 steps): 11 s on 4 vCPUs (AMD EPYC).", "r²SCAN single point with band energies (6 atoms, 7×7×7 k-mesh, bands at 189 k-points): 13 s on 4 vCPUs (AMD EPYC).", "r²SCAN single point with density of states (6 atoms, 5×5×5 k-mesh, 10×10×10 k-mesh for the density of states): 14 s on 4 vCPUs (AMD EPYC).", "r²SCAN+SOC single point with density of states (6 atoms, 5×5×5 k-mesh, 10×10×10 k-mesh for the density of states): 9 s on 16 vCPUs (AMD EPYC).", "Together these used 8.9 vCPU-minutes."]}}